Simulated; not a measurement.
{"formula": "SrAuZn2Ga", "space_group": "Imm2", "property": "electric field gradients and quadrupole couplings", "method": {"name": "r²SCAN", "program": "dft", "known_error": "These runs use's own PAW data, which differ from the ground state's."}, "notes": ["The gradients are for atoms at rest. Vzz is the tensor's principal value of largest size. A coupling is the size of eQVzz/h, for the isotope's tabulated quadrupole moment Q (Stone, IAEA, INDC(NDS)-0833, 2021). A site's number counts its element's sites in the structure's order.", "Spin–orbit coupling is left out, which can move the gradients at and beside Au. In our tests it moved some heavy elements' by next to nothing, and Bi's in Bi₂Se₃ by over half."], "caution": "Some of these results are doubtful; see the notes after them.", "structure": {"cell": {"a": 4.479, "b": 4.497, "c": 10.325}, "sites": [["Sr", "2a", 0, 0, 0], ["Au", "2b", 0, 0.5, 0.2522], ["Zn", "2a", 0, 0, 0.6231], ["Zn", "2b", 0, 0.5, 0.7494], ["Ga", "2a", 0, 0, 0.376]], "relaxed_in": "r²SCAN", "starting_structure": "a calculated one from the Alexandria database"}, "values": {"sites": {"Sr": {"Vzz_1e21_V_per_m2": 0.37, "asymmetry": 0.06, "isotope": "87Sr", "quadrupole_coupling_size_MHz": 2.76, "highest_NQR_line_MHz": 0.459}, "Au": {"Vzz_1e21_V_per_m2": 9.38, "asymmetry": 0.93, "Vzz_axis": "along c", "isotope": "197Au", "quadrupole_coupling_size_MHz": 124, "highest_NQR_line_MHz": 70.4}, "Zn1": {"Vzz_1e21_V_per_m2": 0.53, "asymmetry": 0.03, "isotope": "67Zn", "quadrupole_coupling_size_MHz": 1.56, "highest_NQR_line_MHz": 0.467}, "Zn2": {"Vzz_1e21_V_per_m2": 1.25, "asymmetry": 0.18, "isotope": "67Zn", "quadrupole_coupling_size_MHz": 3.69, "highest_NQR_line_MHz": 1.1}, "Ga": {"Vzz_1e21_V_per_m2": 1.66, "asymmetry": 0.32, "isotope": "69Ga", "quadrupole_coupling_size_MHz": 6.87, "highest_NQR_line_MHz": 3.49}}}, "ground_state": {"method": "r²SCAN", "program": "dft", "energy_above_hull_meV_per_atom": 56, "magnetic_order": "none"}, "notes_on_the_results": {"notes": ["By Löwdin's projections in the DFT code, Au's d orbitals hold 9.68 electrons, and dxy + dx²−y² − (dxz + dyz)/2 − dz² is 0.00, with z along the axis of Vzz. These counts move charge from anions to cations, so they compare only between sites with like neighbours, and to about 0.03 electron. A positive imbalance makes Vzz more positive, but uneven p orbitals, which aren't counted, often outweigh it.", "The gradient at Au is less sure than the known error says. Those of linear gold(I) were 11 to 38% too small, and those of square-planar gold(III) up to 1.9 mm/s off, most of all where the measured one is near zero.", "At Sr, Zn1, Zn2 and Ga, a coarser mesh of k-points may change the gradient by up to a quarter, or by 0.04 × 10²¹ V/m² where it is small.", "Where the asymmetry is near 1, Vzz's sign and axis say little."]}, "run_times": {"this_property": ["r²SCAN single point with electric field gradients (5 atoms, 3,888 k-points): 2.7 min on 4 vCPUs (Intel Xeon).", "r²SCAN single point with electric field gradients on a coarser k-mesh as a check (5 atoms, 2,000 k-points): 45 s on 4 vCPUs (Intel Xeon).", "r²SCAN single point (5 atoms, 864 k-points): 45 s on 4 vCPUs (Intel Xeon).", "Together these used 17 vCPU-minutes."]}}